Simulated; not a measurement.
{"formula": "CaMgSn2Se4", "space_group": "P2/m", "property": "Mössbauer parameters", "of": {"nucleus": "119Sn"}, "method": {"name": "r²SCAN+rVV10", "program": "dft", "known_error": "In our tests its isomer shifts missed 27 measured ones by 0.12 mm/s on average, and its splittings were typically a quarter off, and too large for tin(II)."}, "notes": ["The parameters are for atoms at rest. Velocities are for the γ ray of 23.87 keV. The splitting has the sign of eQVzz, for the excited level's tabulated quadrupole moment Q of −132 mb (Stone, IAEA, INDC(NDS)-0833, 2021). A site's number counts its element's sites in the structure's order.", "The isomer shift is against CaSnO₃ or SnO₂, from the density at the nucleus by a straight line that is fitted to the measured shifts of 27 sites. How well it ranks similar crystals hasn't been tested.", "Spin–orbit coupling is left out, which can move the gradients at and beside Sn. In our tests it moved some heavy elements' by next to nothing, and Bi's in Bi₂Se₃ by over half."], "caution": "The crystal's structure or ground state is in some doubt; see the notes after the results.", "structure": {"cell": {"a": 7.178, "b": 4.136, "c": 7.248, "beta": 109.24}, "sites": [["Ca", "1a", 0, 0, 0], ["Mg", "1e", 0.5, 0.5, 0], ["Sn", "1f", 0, 0.5, 0.5], ["Sn", "1g", 0.5, 0, 0.5], ["Se", "2m", 0.2669, 0, 0.7709], ["Se", "2n", 0.2547, 0.5, 0.2354]], "relaxed_in": "r²SCAN+rVV10", "starting_structure": "a calculated one from the Alexandria database"}, "values": {"sites": {"Sn1": {"isomer_shift_mm_per_s": 3.95, "quadrupole_splitting_mm_per_s": -0.06, "Vzz_1e21_V_per_m2": 0.73, "asymmetry": 0.62, "Vzz_axis": "at 52° to its shortest bond (to Se)"}, "Sn2": {"isomer_shift_mm_per_s": 4.03, "quadrupole_splitting_mm_per_s": -0.03, "Vzz_1e21_V_per_m2": 0.39, "asymmetry": 0.02, "Vzz_axis": "at 49° to its shortest bond (to Se)"}}, "mean_isomer_shift_mm_per_s": 3.99}, "ground_state": {"method": "r²SCAN+rVV10", "program": "dft", "energy_above_hull_meV_per_atom": 94, "magnetic_order": "none"}, "notes_on_the_results": {"notes": ["By Löwdin's projections, Sn1's valence shell holds 1.94 s and 1.61 p electrons, of which the p orbital along the axis of Vzz holds 0.54 electrons, and the two across it 0.53 each on average; Sn2's valence shell holds 1.93 s and 1.66 p electrons, of which the p orbital along the axis of Vzz holds 0.55 electrons, and the two across it 0.56 each on average. These counts move charge from anions to cations, so they compare only between sites with like neighbours, and to about 0.03 electron. In our tests an imbalance of under 0.2 electron followed the gradient poorly. In a few test crystals an s electron was worth about +3.6 mm/s of shift, and a p electron −0.4.", "The remaining notes are on the crystal's structure and ground state.", "At its size, the gap in r²SCAN+rVV10 is typically 20 to 40% too narrow, by our tests, and can be under half the real one."]}, "run_times": {"this_property": ["r²SCAN+rVV10 single point with electric field gradients (8 atoms, 200 k-points): 18 s on 4 vCPUs (AMD EPYC).", "r²SCAN+rVV10 single point (8 atoms, 200 k-points): 31 s on 4 vCPUs (AMD EPYC).", "Together these used 3.3 vCPU-minutes."]}}